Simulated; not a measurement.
{"formula": "BaCuZnP2", "space_group": "C2/m", "property": "electric field gradients and quadrupole couplings", "method": {"name": "r²SCAN", "program": "dft", "known_error": "In our tests on 74 crystals, 83 quadrupole couplings of various elements lay typically 10% from the measured ones, and within 25% four times in five, though small ones can be far off."}, "notes": ["The gradients are for atoms at rest. Vzz is the tensor's principal value of largest size. A coupling is the size of eQVzz/h, for the isotope's tabulated quadrupole moment Q (Stone, IAEA, INDC(NDS)-0833, 2021). A site's number counts its element's sites in the structure's order."], "caution": "Some of these results are doubtful; see the notes after them.", "values": {"sites": {"Ba": {"Vzz_1e21_V_per_m2": 10.4, "asymmetry": 0.55, "isotope": "137Ba", "quadrupole_coupling_size_MHz": 59.2, "highest_NQR_line_MHz": 31.1}, "Cu": {"Vzz_1e21_V_per_m2": 2.74, "asymmetry": 0.12, "Vzz_axis": "at 67° to its shortest bond (to P)", "isotope": "63Cu", "quadrupole_coupling_size_MHz": 14.6, "highest_NQR_line_MHz": 7.31}, "Zn": {"Vzz_1e21_V_per_m2": 4.04, "asymmetry": 0.35, "isotope": "67Zn", "quadrupole_coupling_size_MHz": 11.9, "highest_NQR_line_MHz": 3.49}, "P1": {"Vzz_1e21_V_per_m2": -3.06, "asymmetry": 0.38}, "P2": {"Vzz_1e21_V_per_m2": 4.23, "asymmetry": 0.4}}}, "structure": {"cell": {"a": 11.908, "b": 4.012, "c": 9.14, "beta": 94.98}, "sites": [["Ba", "4i", 0.1546, 0, 0.1743], ["Cu", "4i", 0.1785, 0, 0.5642], ["Zn", "4i", 0.439, 0, 0.3083], ["P", "4i", 0.1284, 0, 0.8138], ["P", "4i", 0.3769, 0, 0.5583]], "relaxed_in": "r²SCAN", "starting_structure": "a calculated one from the Alexandria database"}, "ground_state": {"method": "r²SCAN", "program": "dft", "energy_above_hull_meV_per_atom": 94, "magnetic_order": "none"}, "notes_on_the_results": {"notes": ["By Löwdin's projections, Cu's d orbitals hold 9.68 electrons, and dxy + dx²−y² − (dxz + dyz)/2 − dz² is +0.03, with z along the axis of Vzz. These counts move charge from anions to cations, so they compare only between sites with like neighbours, and to about 0.03 electron. A positive imbalance makes Vzz more positive, but uneven p orbitals, which aren't counted, often outweigh it.", "At Ba, Zn, P1 and P2, a coarser mesh of k-points may change the gradient by up to a quarter, or by 0.04 × 10²¹ V/m² where it is small."]}, "run_times": {"this_property": ["r²SCAN single point with electric field gradients, 2 runs (10 atoms): 15 s (960 k-points) and 62 s (1,920 k-points) on 16 vCPUs (Intel Xeon).", "r²SCAN single point (10 atoms, 432 k-points): 25 s on 16 vCPUs (Intel Xeon).", "Together these used 27 vCPU-minutes."]}}